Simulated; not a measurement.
{"formula": "LaAuSi3", "space_group": "I4mm", "property": "electric field gradients and quadrupole couplings", "method": {"name": "r²SCAN", "program": "dft", "known_error": "These runs use's own PAW data, which differ from the ground state's."}, "notes": ["The gradients are for atoms at rest. Vzz is the tensor's principal value of largest size. A coupling is the size of eQVzz/h, for the isotope's tabulated quadrupole moment Q (Stone, IAEA, INDC(NDS)-0833, 2021). A site's number counts its element's sites in the structure's order.", "Spin–orbit coupling is left out, which can move the gradients at and beside Au. In our tests it moved some heavy elements' by next to nothing, and Bi's in Bi₂Se₃ by over half."], "caution": "Some of these results are doubtful; see the notes after them.", "structure": {"cell": {"a": 4.503, "c": 9.461}, "sites": [["La", "2a", 0, 0, 0], ["Au", "2a", 0, 0, 0.3666], ["Si", "2a", 0, 0, 0.6319], ["Si", "4b", 0, 0.5, 0.2439]], "relaxed_in": "r²SCAN", "starting_structure": "a calculated one from the Alexandria database"}, "values": {"sites": {"La": {"Vzz_1e21_V_per_m2": -2.63, "asymmetry": 0.0, "isotope": "139La", "quadrupole_coupling_size_MHz": 13.1, "highest_NQR_line_MHz": 2.81}, "Au": {"Vzz_1e21_V_per_m2": -6.74, "asymmetry": 0.0, "Vzz_axis": "along c (towards a neighbouring Si)", "isotope": "197Au", "quadrupole_coupling_size_MHz": 89.2, "highest_NQR_line_MHz": 44.6}, "Si1": {"Vzz_1e21_V_per_m2": -1.86, "asymmetry": 0.0}, "Si2": {"Vzz_1e21_V_per_m2": -3.3, "asymmetry": 0.3}}}, "ground_state": {"method": "r²SCAN", "program": "dft", "energy_above_hull_meV_per_atom": 97, "magnetic_order": "none"}, "notes_on_the_results": {"notes": ["By Löwdin's projections in the DFT code, Au's d orbitals hold 9.46 electrons, and dxy + dx²−y² − (dxz + dyz)/2 − dz² is −0.02, with z along the axis of Vzz. These counts move charge from anions to cations, so they compare only between sites with like neighbours, and to about 0.03 electron. A positive imbalance makes Vzz more positive, but uneven p orbitals, which aren't counted, often outweigh it.", "The gradient at Au is less sure than the known error says. Those of linear gold(I) were 11 to 38% too small, and those of square-planar gold(III) up to 1.9 mm/s off, most of all where the measured one is near zero.", "At La, Si1 and Si2, a coarser mesh of k-points may change the gradient by up to a quarter, or by 0.04 × 10²¹ V/m² where it is small."]}, "run_times": {"this_property": ["r²SCAN single point with electric field gradients (5 atoms, 3,888 k-points): 58 s on 4 vCPUs (Intel Xeon).", "r²SCAN single point with electric field gradients on a coarser k-mesh as a check (5 atoms, 2,025 k-points): 20 s on 4 vCPUs (Intel Xeon).", "r²SCAN single point (5 atoms, 972 k-points): 17 s on 4 vCPUs (AMD EPYC).", "Together these used 6.3 vCPU-minutes."]}}